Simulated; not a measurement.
{"formula": "ZnSnP2", "space_group": "I-42d", "property": "the optical frequencies, with the atoms that move in each", "method": {"name": "lattice dynamics at Γ, starting from the crystal as relaxed in RPBE", "program": "our DFT code", "run_in": "RPBE", "as_run": ["Our DFT code calculated the vibrations at Γ by perturbation theory in RPBE, for the relaxed crystal."], "in_general": "The harmonic frequencies at the zone centre of the primitive cell are calculated in the ground state's own method and magnetic order, for a metal or an insulator. They leave out the longitudinal shift, anharmonicity and the rest of the zone, so they can't show that a crystal is stable. Against 15 or more crystals' measurements, r²SCAN's and HSE06's highest frequency was typically 2 or 3% off, more if soft. Our DFT code gives the force constants, or VASP the forces on displaced atoms, from which our own scripts take them. The scripts impose the crystal's symmetry and the acoustic sum rule, and find the modes."}, "notes": ["Our DFT code calculated the vibrations at Γ by perturbation theory in RPBE, for the relaxed crystal."], "values": {"lowest_optical_vibration_at_Γ_in_cm⁻¹": 82, "highest_vibration_at_Γ_without_the_longitudinal_shift_in_cm⁻¹": 329}, "structure": {"cell": {"a": 5.761, "c": 11.538}, "sites": [["Zn", "4a", 0, 0, 0], ["Sn", "4b", 0, 0, 0.5], ["P", "8d", 0.2299, 0.25, 0.125]], "relaxed_in": "RPBE", "starting_structure": "a calculated one from the Materials Project"}, "notes_on_the_results": {"notes": ["Optical vibrations at Γ in cm⁻¹, each with the element that has the largest share of its kinetic energy: 82 (×2, 45% Sn), 94 (53% Zn), 98 (46% Sn), 109 (×2, 45% Zn), 162 (×2, 66% Zn), 189 (52% Zn), 279 (100% P), 282 (100% P), 286 (×2, 81% P), 292 (74% P), 300 (×2, 80% P), 311 (100% P), 311 (×2, 86% P), 326 (90% P), 329 (90% P). In a polar crystal these are the transverse frequencies.", "Each element's frequency in cm⁻¹, if one of its atoms moved in every primitive cell, all in step, with the other atoms held, as a root mean square over sites and directions: Zn 151, Sn 152 and P 282. The root mean square of all the frequencies at Γ, with the three acoustic ones as zero, is 227 cm⁻¹."]}, "run_times": {"this_calculation": ["Our DFT code, RPBE DFPT Γ-point phonons with their ground state (8 atoms, 200 k-points): 65 s on 16 vCPUs (Intel Xeon)."]}}